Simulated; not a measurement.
{"material": "amorphous SiO₂/largely crystalline HfO₂ with an oxide layer of 50% La and 50% Ta", "family": "dipole layers between amorphous silica and largely crystalline hafnia", "design": {"dopant": "La", "codopant": "Ta", "share": 50}, "added_cations_1e14_per_cm2": {"La": 3.63, "Ta": 3.63}, "method": "Learned potentials made this structure. NEP89 quenched the two films, and PET-MAD relaxed them, and then, with every mass set to 25 u, melted the middle of the stack at 5000 K, held it at 3200 K for 4.5 ps, cooled it to 1400 K in 9 ps and then to 100 K, and relaxed it. r²SCAN at 500 eV (PAW, Γ point, dipole correction) then relaxed it for up to 12 steps, towards 0.12 eV/Å. Atoms tagged 0 stayed where the potentials put them, and those tagged 2 moved as one body. The undoped stacks' and crystalline oxides' values were calculated beforehand in the DFT code, with the same PAW files. A threshold shift is the vacuum step of a blank, which is the same stack with a layer of HfO₂, less this stack's.", "check_against_measurements": "This method missed its check: for six elements, differences between mean shifts were 0.32 V off, where 0.25 was allowed and predicting no change gives 0.44. That supports a large change's direction, and not its size. The other quantities are unchecked.", "limits": "There is no silicon channel, gate metal or fixed charge, and the layer was put at the interface by hand. The potentials have no explicit long-range electrostatics. PET-MAD's energies favour large dipoles more than r²SCAN's do, so it probably exaggerates differences between layers. The slab's free faces can set its gap. The melt's height is fixed by an assumed volume for each oxide, which the added thickness mostly repeats.", "note": "This is one small glass. Its step scatters from glass to glass by 0.6 to 1.2 V, depending on the layer, so only the mean of many is a prediction. A state's shares are as the DFT code divides it among the atoms, and another division would give other shares.", "zero_of_the_shifts": "The blank only adds HfO₂ to HfO₂, which should shift nothing, yet its vacuum step lies 0.26 ± 0.05 V from that of the stack with no layer, for an unknown cause. So the zero of these shifts is unsure by about that much, and those from the blank were mostly more negative than the measured ones.", "threshold_shift_of_all_cells_V": {"mean": -0.384, "standard_error": 0.066, "cells": 128, "mean_from_the_stack_with_no_layer": -0.119}, "r2SCAN": {"vacuum_step_hafnia_less_silica_eV": -1.51, "slab_gap_eV": 3.472, "highest_filled_state_shares": {"Si": 0.04, "O": 0.94, "Hf": 0.0, "Ta": 0.0, "La": 0.02}, "lowest_empty_state_shares": {"Si": 0.0, "O": 0.34, "Hf": 0.11, "Ta": 0.54, "La": 0.02}, "threshold_shift_V": 0.262, "largest_force_left_eV_per_angstrom": 0.1, "dopants": {"La": {"effective_coordination_number": 5.04, "oxygen_bond_angstrom": 2.42, "share_of_its_oxygens_on_Si": 0.58, "share_of_its_oxygens_on_Hf": 0.21}, "Ta": {"effective_coordination_number": 4.9, "oxygen_bond_angstrom": 1.944, "share_of_its_oxygens_on_Si": 0.15, "share_of_its_oxygens_on_Hf": 0.6}}, "Si_O_Si_bridges": 41, "oxygens_on_one_Si": 14, "O_O_bonds": 0}, "structure_from_the_learned_potentials": {"cell_angstrom": [10.5, 10.5, 30.0], "elements": "Si O O O O O O Si O Si O O Si O Si Si O O O O O O O Si O Si Si Si O Si O O Si O Si O O O Si Si O O O O O O Si Si O O O O O O Si Si O O O O O Si Si O O O O Si O Si O Si Hf O O Hf O O Hf Hf Hf O O Hf O O Hf O O O O O O Hf Hf O O Hf O O O O O O O O Hf O O Hf O O Hf Hf O O Hf O O O O O O Hf O Hf O O O Hf O O O Hf Hf Hf Hf O O O O O Hf Hf O O Ta O O O Ta Ta Ta O O La O La O O O O La O O La O O", "tags": "111010101010111010011001010101100011111010010110000111001101001101000001211112221112221121212212111211121112221221221211222121111212212121212222111111111111111111111111", "positions_angstrom": [[7.292, 3.268, 13.532], [1.936, 0.681, 12.041], [1.572, 6.64, 14.453], [4.388, 4.452, 6.379], [2.862, 8.655, 11.997], [7.135, 4.186, 6.312], [3.567, 2.778, 12.251], [8.097, 5.47, 6.687], [7.682, 2.268, 12.283], [2.338, 1.19, 6.123], [6.518, 1.268, 10.132], [5.652, 2.505, 7.756], [5.484, 7.381, 9.928], [6.777, 6.461, 10.282], [1.808, 5.668, 13.161], [0.326, 8.301, 8.748], [8.877, 0.248, 11.042], [5.387, 7.601, 8.357], [7.51, 8.94, 7.29], [5.558, 3.963, 17.395], [3.414, 5.155, 13.374], [2.685, 3.723, 8.091], [7.8, 0.941, 7.881], [3.289, 1.385, 11.474], [9.202, 10.196, 5.735], [7.45, 0.935, 11.414], [0.176, 9.542, 6.066], [2.563, 7.517, 10.854], [9.549, 5.746, 5.986], [4.075, 3.635, 13.515], [8.348, 8.426, 12.267], [5.148, 8.707, 6.095], [6.307, 1.23, 8.528], [0.181, 9.492, 7.68], [1.759, 9.689, 12.715], [5.715, 3.665, 13.55], [9.658, 8.477, 9.88], [4.004, 6.898, 10.427], [7.369, 5.129, 9.472], [5.132, 10.328, 6.351], [6.722, 10.418, 12.455], [1.743, 5.409, 6.151], [5.978, 4.854, 8.593], [1.763, 6.347, 11.658], [0.517, 6.892, 7.958], [3.382, 1.694, 9.886], [6.363, 5.418, 17.073], [0.481, 6.482, 6.384], [0.49, 7.967, 5.598], [2.345, 2.781, 5.666], [3.814, 0.568, 5.806], [5.668, 8.866, 10.576], [1.717, 8.236, 9.667], [0.638, 4.574, 13.169], [2.765, 4.144, 6.521], [6.256, 7.944, 7.026], [8.107, 4.143, 10.473], [7.736, 4.684, 16.514], [8.501, 5.274, 8.263], [4.39, 0.291, 11.914], [6.557, 0.323, 5.688], [7.849, 10.387, 6.619], [5.389, 9.551, 11.99], [0.288, 9.227, 12.193], [1.267, 0.123, 5.494], [1.006, 2.679, 9.803], [5.297, 0.058, 7.977], [2.272, 2.344, 8.836], [1.971, 1.234, 7.707], [5.749, 4.013, 7.202], [7.004, 6.656, 6.407], [9.421, 9.193, 11.333], [9.953, 2.266, 24.071], [4.586, 0.557, 20.572], [9.829, 7.303, 20.19], [8.444, 7.762, 18.803], [6.42, 1.751, 18.703], [3.555, 4.015, 24.498], [2.112, 7.514, 22.976], [4.703, 5.763, 24.064], [5.758, 10.341, 17.056], [7.23, 0.473, 20.823], [4.394, 5.934, 18.754], [9.951, 5.765, 24.08], [5.953, 5.764, 22.479], [5.995, 0.513, 24.445], [5.574, 2.432, 20.434], [7.741, 2.401, 14.883], [8.803, 7.516, 24.506], [10.0, 3.047, 16.138], [8.806, 0.522, 24.506], [9.535, 9.662, 19.31], [8.804, 4.014, 24.501], [4.702, 9.261, 24.07], [0.634, 5.783, 20.356], [0.702, 9.259, 22.494], [8.112, 7.252, 14.716], [3.116, 4.382, 19.205], [6.053, 9.194, 15.536], [0.746, 4.017, 24.444], [9.561, 7.55, 17.241], [1.934, 6.144, 18.821], [1.192, 1.535, 18.661], [3.23, 9.262, 22.682], [2.184, 3.651, 17.423], [1.848, 9.125, 18.753], [0.645, 9.144, 20.424], [8.482, 2.266, 22.682], [0.746, 0.515, 24.444], [7.368, 7.516, 22.972], [6.958, 6.201, 18.451], [3.554, 7.513, 24.497], [9.953, 9.265, 24.081], [5.922, 5.8, 20.342], [8.481, 9.268, 22.695], [3.227, 5.764, 22.681], [7.289, 2.684, 16.958], [0.709, 2.264, 22.489], [7.018, 4.05, 20.758], [10.445, 4.474, 18.957], [0.701, 5.768, 22.492], [3.233, 2.262, 22.688], [5.996, 4.02, 24.444], [3.006, 0.506, 19.168], [3.555, 0.511, 24.5], [5.741, 9.313, 20.397], [2.016, 9.477, 14.284], [3.839, 2.435, 18.995], [1.94, 4.246, 20.788], [7.369, 0.516, 22.978], [1.891, 7.532, 20.823], [8.48, 5.767, 22.691], [5.994, 7.51, 24.44], [3.928, 2.552, 16.741], [7.366, 4.017, 22.972], [8.211, 0.629, 19.036], [4.701, 2.264, 24.077], [8.66, 10.074, 14.528], [5.955, 2.27, 22.494], [5.671, 1.678, 16.173], [0.745, 7.516, 24.454], [5.956, 9.26, 22.487], [2.117, 4.013, 22.972], [2.118, 0.512, 22.973], [5.522, 8.42, 13.159], [1.859, 0.207, 20.831], [3.286, 7.602, 18.893], [10.224, 1.763, 13.512], [6.984, 9.343, 18.644], [0.26, 0.464, 16.163], [7.451, 8.744, 13.994], [9.504, 1.258, 15.053], [0.312, 2.966, 17.902], [4.562, 7.629, 20.458], [4.457, 9.38, 18.684], [0.945, 8.824, 16.33], [8.956, 2.388, 18.449], [9.588, 5.407, 15.023], [3.613, 0.61, 17.098], [8.32, 4.477, 13.432], [4.579, 4.208, 20.604], [3.171, 7.781, 16.985], [10.05, 3.267, 11.44], [5.532, 6.272, 16.037], [7.129, 7.557, 20.746], [4.033, 7.425, 14.837], [7.833, 0.609, 16.965], [3.524, 3.044, 14.898]]}, "structure_after_r2SCAN": {"cell_angstrom": [10.5, 10.5, 30.0], "elements": "Si O O O O O O Si O Si O O Si O Si Si O O O O O O O Si O Si Si Si O Si O O Si O Si O O O Si Si O O O O O O Si Si O O O O O O Si Si O O O O O Si Si O O O O Si O Si O Si Hf O O Hf O O Hf Hf Hf O O Hf O O Hf O O O O O O Hf Hf O O Hf O O O O O O O O Hf O O Hf O O Hf Hf O O Hf O O O O O O Hf O Hf O O O Hf O O O Hf Hf Hf Hf O O O O O Hf Hf O O Ta O O O Ta Ta Ta O O La O La O O O O La O O La O O", "tags": "111010101010111010011001010101100011111010010110000111001101001101000001211112221112221121212212111211121112221221221211222121111212212121212222111111111111111111111111", "positions_angstrom": [[7.276, 3.415, 13.352], [1.948, 0.749, 11.961], [1.502, 6.743, 14.265], [4.388, 4.452, 6.379], [2.848, 8.697, 11.948], [7.135, 4.186, 6.312], [3.57, 2.881, 12.094], [8.097, 5.47, 6.687], [7.677, 2.329, 12.192], [2.338, 1.19, 6.123], [6.492, 1.287, 10.122], [5.652, 2.505, 7.756], [5.495, 7.416, 9.926], [6.777, 6.484, 10.278], [1.77, 5.747, 13.003], [0.326, 8.301, 8.748], [8.872, 0.276, 10.97], [5.387, 7.601, 8.357], [7.51, 8.94, 7.29], [5.492, 4.161, 17.211], [3.397, 5.305, 13.158], [2.685, 3.723, 8.091], [7.8, 0.941, 7.881], [3.307, 1.444, 11.407], [9.202, 10.196, 5.735], [7.467, 0.98, 11.367], [0.176, 9.542, 6.066], [2.563, 7.575, 10.78], [9.549, 5.746, 5.986], [4.069, 3.797, 13.316], [8.334, 8.463, 12.208], [5.148, 8.707, 6.095], [6.307, 1.23, 8.528], [0.181, 9.492, 7.68], [1.753, 9.765, 12.624], [5.705, 3.839, 13.34], [9.662, 8.46, 9.872], [4.013, 6.94, 10.426], [7.356, 5.149, 9.462], [5.132, 10.328, 6.351], [6.736, 10.477, 12.416], [1.743, 5.409, 6.151], [5.978, 4.854, 8.593], [1.678, 6.422, 11.508], [0.517, 6.892, 7.958], [3.423, 1.685, 9.816], [6.286, 5.607, 16.829], [0.481, 6.482, 6.384], [0.49, 7.967, 5.598], [2.345, 2.781, 5.666], [3.814, 0.568, 5.806], [5.679, 8.931, 10.509], [1.749, 8.319, 9.598], [0.659, 4.604, 13.064], [2.765, 4.144, 6.521], [6.256, 7.944, 7.026], [8.062, 4.131, 10.437], [7.658, 4.868, 16.287], [8.501, 5.274, 8.263], [4.398, 0.359, 11.9], [6.557, 0.323, 5.688], [7.849, 10.387, 6.619], [5.404, 9.627, 11.916], [0.279, 9.3, 12.143], [1.267, 0.123, 5.494], [1.021, 2.665, 9.8], [5.297, 0.058, 7.977], [2.272, 2.344, 8.836], [1.971, 1.234, 7.707], [5.749, 4.013, 7.202], [7.004, 6.656, 6.407], [9.409, 9.226, 11.29], [9.856, 2.468, 23.802], [4.503, 0.759, 20.341], [9.745, 7.5, 19.941], [8.361, 7.965, 18.564], [6.327, 1.889, 18.45], [3.458, 4.217, 24.229], [2.016, 7.716, 22.707], [4.607, 5.965, 23.795], [5.674, 10.551, 16.848], [7.153, 0.663, 20.57], [4.302, 6.138, 18.516], [9.854, 5.967, 23.811], [5.856, 5.966, 22.21], [5.898, 0.715, 24.176], [5.483, 2.628, 20.17], [7.685, 2.556, 14.714], [8.707, 7.719, 24.238], [9.928, 3.22, 15.922], [8.71, 0.724, 24.237], [9.46, 9.849, 19.044], [8.708, 4.216, 24.232], [4.605, 9.463, 23.801], [0.539, 5.971, 20.085], [0.606, 9.461, 22.226], [8.03, 7.32, 14.645], [3.028, 4.579, 18.954], [6.026, 9.373, 15.376], [0.649, 4.219, 24.175], [9.494, 7.72, 17.03], [1.836, 6.334, 18.562], [1.126, 1.755, 18.5], [3.134, 9.464, 22.413], [2.095, 3.843, 17.187], [1.758, 9.333, 18.512], [0.554, 9.329, 20.168], [8.386, 2.469, 22.413], [0.65, 0.718, 24.176], [7.272, 7.718, 22.704], [6.866, 6.416, 18.192], [3.458, 7.716, 24.228], [9.857, 9.467, 23.813], [5.828, 5.995, 20.075], [8.385, 9.47, 22.426], [3.13, 5.966, 22.412], [7.215, 2.89, 16.753], [0.613, 2.466, 22.22], [6.934, 4.248, 20.478], [10.354, 4.67, 18.689], [0.604, 5.97, 22.224], [3.137, 2.465, 22.419], [5.899, 4.222, 24.176], [2.925, 0.714, 18.949], [3.459, 0.714, 24.232], [5.664, 9.513, 20.142], [2.032, 9.588, 14.193], [3.766, 2.631, 18.75], [1.848, 4.448, 20.528], [7.272, 0.719, 22.709], [1.812, 7.729, 20.553], [8.384, 5.969, 22.423], [5.898, 7.712, 24.172], [3.868, 2.728, 16.521], [7.269, 4.219, 22.704], [8.147, 0.824, 18.792], [4.605, 2.466, 23.808], [8.685, 10.113, 14.453], [5.859, 2.472, 22.225], [5.599, 1.876, 15.955], [0.648, 7.718, 24.185], [5.859, 9.462, 22.219], [2.02, 4.215, 22.703], [2.022, 0.715, 22.705], [5.514, 8.47, 13.051], [1.772, 0.389, 20.587], [3.193, 7.793, 18.67], [10.158, 1.796, 13.381], [6.912, 9.551, 18.391], [0.198, 0.685, 16.078], [7.415, 8.822, 13.918], [9.407, 1.368, 14.93], [0.239, 3.142, 17.676], [4.48, 7.828, 20.226], [4.375, 9.572, 18.462], [0.843, 9.024, 16.178], [8.868, 2.593, 18.233], [9.584, 5.546, 14.865], [3.536, 0.799, 16.877], [8.333, 4.595, 13.253], [4.491, 4.405, 20.349], [3.081, 7.974, 16.776], [10.044, 3.315, 11.37], [5.436, 6.425, 15.786], [7.043, 7.758, 20.487], [3.9, 7.588, 14.625], [7.79, 0.822, 16.721], [3.48, 3.241, 14.694]]}, "run_times": ["melt and quench of 2 cells with the learned potential PET-MAD, 64 runs (168 atoms): 2,310 to 6,753 s each on 4 vCPUs (AMD EPYC, Intel Xeon).", "r²SCAN relaxation, 128 runs (168 atoms): 128 to 709 s each on 16 vCPUs (AMD EPYC, Intel Xeon).", "HSE06 single point, 4 runs (168 atoms): 451 to 754 s each on 16 vCPUs (AMD EPYC)."]}